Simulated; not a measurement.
{"formula": "Rb2Ho2HfS6", "space_group": "C2/m", "property": "refractive index and optical absorption", "method": {"name": "r²SCAN+rVV10 by independent particles, moved to HSE06's gap, without excitons, local fields, phonons or spin–orbit coupling", "program": "our DFT code", "known_error": "We have no test with 4f electrons held in the core, and in our tests on 54 other crystals with direct gaps over 1.2 eV, it missed the refractive index measured below the gap by 3% on average."}, "notes": ["The 4f electrons of Ho are held in the core, so every transition from or to them is missing, and the real crystal can absorb light below these onsets.", "The onsets share the error of HSE06's gap. In our tests on six semiconductors with 4f electrons in the core, HSE06's gap was narrower than the measured one, mostly an edge of absorption, by 0.35 eV on average and by up to 0.6.", "Coordinates of k are in the reciprocal axes of the conventional cell.", "The remaining notes are on the crystal's structure and ground state.", "Ho is calculated as trivalent, with its 4f electrons held in the core, so their moment and levels are left out. Its PAW file is pslibrary's, regenerated with an added f projector that was set by agreement with VASP.", "The gap in r²SCAN+rVV10 is usually too narrow, but the 4f levels that are left out, above all Pr's and Tb's, can really lie inside a wide gap, and make the real one narrower still."], "values": {"refractive_index_at_long_wavelengths": 2.21, "electronic_permittivity": 4.87, "refractive_index_at_589_nm": 2.33, "refractive_index_at_589_nm_by_polarisation": {"perpendicular to the ab plane": 2.2, "along a": 2.39, "along b": 2.39}, "birefringence_at_long_wavelengths": 0.148, "birefringence_at_589_nm": 0.196, "abbe_number": 13, "onset_of_direct_absorption_at_1_per_μm_eV": 3.69, "onset_above_band_gap_eV": 0.75, "onset_of_direct_absorption_at_10_per_μm_eV": 3.84, "direct_absorption_at_589_nm_per_μm": 0, "efficiency_of_an_ideal_solar_cell_0.5_μm_thick_by_direct_absorption_percent": 0.6}, "structure": {"cell": {"a": 6.733, "b": 11.593, "c": 8.088, "beta": 106.61}, "sites": [["Rb", "4g", 0, 0.1707, 0], ["Ho", "4h", 0, 0.3334, 0.5], ["Hf", "2c", 0, 0, 0.5], ["S", "4i", 0.2514, 0, 0.3138], ["S", "8j", 0.223, 0.158, 0.6872]], "relaxed_in": "r²SCAN+rVV10", "starting_structure": "a calculated one from the Alexandria database"}, "ground_state": {"method": "r²SCAN+rVV10", "program": "our DFT code", "energy_above_hull_meV_per_atom": 0, "magnetic_order_without_4f_moments": "none"}, "notes_on_the_results": {"notes": ["Every transition is moved up by 0.63 eV, which makes the least direct gap 3.31 eV, as in HSE06. The band gap in HSE06 is 2.94 eV, and without phonons nothing is absorbed between the two.", "The transition across r²SCAN+rVV10's least direct gap, at the zone-boundary point k = (0, 1, 0), is forbidden or nearly so: its Kane energy 2|p|²/m is under 0.01 eV. The first transition at that point whose mean Kane energy is 1 eV or more lies 0.45 eV higher.", "Direct absorption that is under 1 per μm, but can still matter in a thick piece, begins at the least direct gap of 3.31 eV.", "The polarisations' onsets lie close together: their spread, from where one reaches 1 per μm to where all do, is 0.05 eV.", "Up to 10 eV, the mean ε₂, smoothed by 0.1 eV, has peaks of 10 at 4.1 eV, 4.3 at 5.4 eV and 7.3 at 7.3 eV.", "Sunlight (AM1.5G) offers 2.2 mA/cm² above the band gap of 2.94 eV, of which a film 500 nm thick on a mirror, with no reflection at its front, absorbs 0.2 by direct transitions. With only the radiative loss of a perfect absorber with that gap, a film's efficiency would be 0.6%. With so indirect a gap a real film also absorbs with a phonon's help, as silicon does, and could be far more efficient."]}, "run_times": {"this_property": ["Our DFT code, HSE06 single point with band energies (11 atoms, 36 k-points, bands at 4 k-points): 2.6 min on 16 vCPUs (Intel Xeon).", "Our DFT code, r²SCAN+rVV10 single point with independent-particle optics (11 atoms, 63 k-points, 121 bands, k·p interpolation between the k-points): 2.4 min on 4 vCPUs (Intel Xeon).", "Our DFT code, r²SCAN+rVV10 single point with independent-particle optics (11 atoms, 63 k-points, 1 k-point for the optics, 39 empty bands): 71 s on 4 vCPUs (Intel Xeon).", "Together these used 55 vCPU-minutes."]}}